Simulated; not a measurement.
{"formula": "BaTe", "space_group": "Fm-3m", "property": "relaxed structure and ground state", "method": {"name": "vdW-DF3-opt2", "program": "VASP 6.6.1", "in_general": "The crystal is relaxed with density functional theory in VASP, a plane-wave PAW code, using vdW-DF3-opt2, a nonlocal van der Waals functional, with spin. DFT starts from a learned potential's guess (PET-MAD or PET-OMat) where that lies near the starting structure, and from the starting structure too where the guess goes far. A few collinear magnetic orders are tried wherever a moment survives, and the relaxation keeps the starting symmetry unless such an order lowers it. All this is at 0 K, for perfectly ordered crystals, without zero-point energy, spin–orbit coupling or a Hubbard U. VASP gives the energies, forces and stresses, and our own optimiser moves the atoms and the cell, with the stress corrected for the finite cutoff.", "caveats": ["Spin–orbit coupling, which is left out, may narrow this gap. In our tests on 257 tellurides, pooled over methods from PBE and r²SCAN to hybrids and G₀W₀, it took 0.2 eV off the gap in the median, and up to 0.6."]}, "values": {"volume_Å3_per_atom": 42.55, "density_g_per_cm3": 5.17, "formation_energy_eV_per_atom": -1.838, "band_gap_eV": 1.51, "least_direct_gap_eV": 1.86, "magnetic_order": "none"}, "structure": {"cell": {"a": 6.982}, "sites": [["Ba", "4a", 0, 0, 0], ["Te", "4b", 0.5, 0.5, 0.5]], "relaxed_in": "vdW-DF3-opt2", "starting_structure": "a measured one from the Crystallography Open Database", "before_relaxation": {"space_group": "Fm-3m", "cell": {"a": 6.986}, "sites": [["Ba", "4a", 0, 0, 0], ["Te", "4b", 0.5, 0.5, 0.5]]}}, "measured": ["Measured at an unlisted temperature: a = 6.986 Å (Wyckoff, Crystal Structures, volume 1, 1963; COD 9008602). The relaxed volume is 0.2% smaller."], "notes_on_the_results": {"notes": ["Relaxed BaTe: space group Fm-3m, 2 atoms in the primitive cell, 42.55 Å³ per atom, 5.17 g/cm³", "Neighbours: Ba has 6 Te at 3.49 Å [BaTe₆ octahedron]. Te has 6 Ba at 3.49 Å.", "Formation energy: −1.838 eV per atom, from bcc Ba (space group Im-3m) and trigonal Te (space group P3_121).", "Magnetism: no moments survive from a start with parallel spins.", "Band gap (vdW-DF3-opt2): 1.51 eV, indirect, from Γ to X. The least direct gap is 1.86 eV, at X. Spin–orbit coupling, which is left out, may narrow this gap. In our tests on 257 tellurides, pooled over methods from PBE and r²SCAN to hybrids and G₀W₀, it took 0.2 eV off the gap in the median, and up to 0.6."]}, "run_times": {"this_calculation": ["VASP, vdW-DF3-opt2 single point (2 atoms, 4×4×4 k-mesh, spin-polarised, light settings): 12 s on 16 vCPUs (Intel Xeon).", "The learned potential PET-OMat, finite-difference Hessian to precondition DFT's relaxation, 2 runs (2 atoms): 7 to 8 s each on 4 vCPUs (AMD EPYC).", "VASP, vdW-DF3-opt2 relaxation, 2 runs (2 atoms): 35 s (4×4×4 k-mesh, 4 steps) and 37 s (6×6×6 k-mesh, 3 steps) on 16 vCPUs (Intel Xeon).", "VASP, vdW-DF3-opt2 single point with band energies (2 atoms, 5×5×5 k-mesh, bands at 65 k-points): 24 s on 16 vCPUs (Intel Xeon).", "Together these used 30 vCPU-minutes."]}}